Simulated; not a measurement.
{"formula": "C4H4N8", "space_group": "P2_1/c", "property": "band gap", "method": {"name": "HSE06, without phonons or spin–orbit coupling, but for the values that name the coupling", "program": "dft", "known_error": ""}, "notes": ["Coordinates of k are in the reciprocal axes of the conventional cell."], "caution": "The crystal's structure or ground state is in some doubt; see the notes after the results.", "structure": {"cell": {"a": 7.41, "b": 5.226, "c": 9.199, "beta": 116.48}, "sites": [["C", "4e", 0.1577, 0.2266, 0.1544], ["C", "4e", 0.2799, 0.2159, 0.0791], ["H", "4e", 0.0756, 0.0767, 0.1796], ["H", "4e", 0.3274, 0.0635, 0.0255], ["N", "4e", 0.1492, 0.0257, 0.6998], ["N", "4e", 0.2589, 0.6187, 0.1571], ["N", "4e", 0.3391, 0.0366, 0.5827], ["N", "4e", 0.4622, 0.5794, 0.0291]], "relaxed_in": "r²SCAN+rVV10", "starting_structure": "a measured one from the Crystallography Open Database"}, "values": {"band_gap_eV": 3.4, "gap_type": "indirect", "valence_top_at": "Γ", "conduction_bottom_at": "zone-boundary point k = (0.5, 0, 0)", "least_direct_gap_eV": 3.46, "least_direct_gap_at": "zone-boundary point k = (0.5, 0, 0)", "band_gap_with_spin_orbit_eV": 3.4}, "ground_state": {"method": "r²SCAN+rVV10", "program": "dft", "energy_above_hull_meV_per_atom": 511, "band_gap_eV": 2.48, "magnetic_order": "none"}, "notes_on_the_results": {"notes": ["Spin–orbit coupling doesn't change the gap in r²SCAN on this structure, and so is taken not to change HSE06's.", "The remaining notes are on the crystal's structure and ground state.", "Another structure of this formula, a measured one (COD 7205564) in space group P2_1/c too, made of separate C₄H₄N₈ molecules whose atoms are bonded differently, lies 60 meV per atom below the crystal."]}, "run_times": {"this_property": ["HSE06 single point with band energies (32 atoms, 45 k-points, bands at 9 k-points): 19 s on 16 vCPUs (AMD EPYC).", "r²SCAN single point (32 atoms, 36 k-points): 12 s on 4 vCPUs (Intel Xeon).", "r²SCAN single point (32 atoms, 120 k-points): 18 s on 16 vCPUs (Intel Xeon).", "r²SCAN single point with band energies, 4 runs (32 atoms, 36 k-points): from 3 s (bands at 10 k-points) to 15 s (bands at 89 k-points) on 16 vCPUs, summing to 33 s.", "r²SCAN+SOC single point with band energies (32 atoms, 36 k-points, with a search for the band edges over many further k-points): 26 s on 16 vCPUs (Intel Xeon).", "Together these used 26 vCPU-minutes.", "Of these, the runs added for a study of the band edges with spin–orbit coupling (methods run: r²SCAN, r²SCAN+SOC) used 21 vCPU-minutes.", "A calculation may also rest on runs that weren't added for it."]}}